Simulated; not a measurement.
{"formula": "LaPt2Si2", "space_group": "P2_1/c", "property": "electric field gradients and quadrupole couplings", "method": {"name": "r²SCAN", "program": "dft", "known_error": "These runs use's own PAW data, which differ from the ground state's."}, "notes": ["The gradients are for atoms at rest. Vzz is the tensor's principal value of largest size. A coupling is the size of eQVzz/h, for the isotope's tabulated quadrupole moment Q (Stone, IAEA, INDC(NDS)-0833, 2021). A site's number counts its element's sites in the structure's order.", "Spin–orbit coupling is left out, which can move the gradients at and beside Pt. In our tests it moved some heavy elements' by next to nothing, and Bi's in Bi₂Se₃ by over half."], "caution": "Some of these results are doubtful; see the notes after them.", "structure": {"cell": {"a": 9.759, "b": 4.342, "c": 8.669, "beta": 90.54}, "sites": [["La", "4e", 0.2434, 0.2436, 0.1266], ["Pt", "4e", 0.1202, 0.7414, 0.3769], ["Pt", "4e", 0.4996, 0.7002, 0.1357], ["Si", "4e", -0.0001, 0.2396, 0.3742], ["Si", "4e", 0.377, 0.7157, 0.3839]], "relaxed_in": "r²SCAN", "starting_structure": "a calculated one from the Open Quantum Materials Database"}, "values": {"sites": {"La": {"Vzz_1e21_V_per_m2": -3.56, "asymmetry": 0.88, "isotope": "139La", "quadrupole_coupling_size_MHz": 17.7, "highest_NQR_line_MHz": 3.49}, "Pt1": {"Vzz_1e21_V_per_m2": 2.63, "asymmetry": 0.18, "Vzz_axis": "at 74° to its shortest bond (to Si)"}, "Pt2": {"Vzz_1e21_V_per_m2": 7.66, "asymmetry": 0.45, "Vzz_axis": "along a"}, "Si1": {"Vzz_1e21_V_per_m2": -3.19, "asymmetry": 0.19}, "Si2": {"Vzz_1e21_V_per_m2": 1.2, "asymmetry": 0.65}}}, "ground_state": {"method": "r²SCAN", "program": "dft", "energy_above_hull_meV_per_atom": 0, "magnetic_order": "none"}, "notes_on_the_results": {"notes": ["At Pt1, a coarser mesh of k-points changes the gradient by 18%.", "At Pt2, a coarser mesh of k-points changes the gradient by 6%.", "By Löwdin's projections in the DFT code, Pt1's d orbitals hold 8.90 electrons, and dxy + dx²−y² − (dxz + dyz)/2 − dz² is −0.06, with z along the axis of Vzz; Pt2's d orbitals hold 8.97 electrons, and dxy + dx²−y² − (dxz + dyz)/2 − dz² is −0.04, with z along the axis of Vzz. These counts move charge from anions to cations, so they compare only between sites with like neighbours, and to about 0.03 electron. A positive imbalance makes Vzz more positive, but uneven p orbitals, which aren't counted, often outweigh it.", "The gradient at Pt1 and Pt2 is what is left of large parts that cancel.", "At La, Si1 and Si2, a coarser mesh of k-points may change the gradient by up to a quarter, or by 0.04 × 10²¹ V/m² where it is small.", "We haven't compared a gradient at Pt1 and Pt2 with measurement, so the known error doesn't cover it.", "Where the asymmetry is near 1, Vzz's sign and axis say little."]}, "run_times": {"this_property": ["r²SCAN single point with electric field gradients (20 atoms, 512 k-points): 1.8 min on 16 vCPUs (Intel Xeon).", "r²SCAN single point with electric field gradients on a coarser k-mesh as a check (20 atoms, 252 k-points): 78 s on 4 vCPUs (Intel Xeon).", "r²SCAN single point (20 atoms, 252 k-points): 16 s on 16 vCPUs (AMD EPYC).", "Together these used 39 vCPU-minutes."]}}